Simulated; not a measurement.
{"what": "Modifying a surface, as before an etch: added H, on bare Ag(111)", "coverage": "4 H atoms in the cell, which is 4.6 per nm², or 1/3 for each (1×1) cell of the unreconstructed face", "series": "The coverage changes, through 1, 3, 4, 6, 9, 12, 18 and 24 in the cell.", "method": "Plane-wave PAW DFT in our DFT code, with a smooth cutoff centred on 570 eV, a shifted 4×4 mesh, a dipole correction, and Gaussian smearing of 0.2 eV, extrapolated to zero. Slabs and gases were relaxed in r²SCAN+rVV10. RPBE and rev-vdW-DF2 are single points on the r²SCAN+rVV10 structures and lattice, and of those only rev-vdW-DF2 has dispersion. The cell keeps the untreated lattice, so a modified layer can be strained. Energies have no zero-point, thermal or spin–orbit terms, and none is a barrier. Each slab's energy had a search for lower electronic states, spin-polarised ones included. Each gas is the lowest of a few shapes, in each functional's own lowest spin, which needn't be the measured ground state.", "starting_surface": "Ag₆₀, over 86.3 Å². The slab was cut from the bulk crystal, with 5 atomic layers. The lowest 2 are held at the bulk's places.", "search": "Basin hopping with short anneals, on the learned potentials PET-MAD-XS and PET-MAD-S (1.6), which have no spin, tried 8,125 structures, with the added atoms on the surface, in its bonds and beneath it. The lowest structures at a lower coverage (repeated at other sites) and with other added elements were also tried here, first on a learned potential. The surface's own atoms could move, but none was added or lost. A structure didn't count if a molecule had come off (but for a hydride that hydrogen bonds hold), if two like added atoms had bonded, if one lay among the held atoms, or if it stood over 6 Å above the starting top. DFT calculated 17 of them and relaxed 15, with PET-MAD-S choosing the optimiser's steps. DFT ranked them without spin, apart from the few that had a search for lower states. The lowest in this cell needn't be the real surface's form, nor one that it can reach.", "known_errors": "This kind's check against measurements passed for structures, and missed for energies and levels. In r²SCAN+rVV10, 25 bond lengths of adatoms on metals, Si and Ge were off by a mean 1.3% (0.03 Å), and the commonest site was right in all 30 layers, though for I on Ni(100) the lowest structure was a rebuilt one, and not the measured overlayer. It overbound H, O, Cl and I on metals by a mean 12% of the bond to the free atom (0.41 eV in 14 cases, against a mark of 8%), and by 28% in the four with a halogen. On those 14, rev-vdW-DF2 erred by 12% and RPBE by 5%. They take the lowest calculated coverage, which can be below the measured one. In r²SCAN+rVV10, eight changes of a work function, ionisation energy or electron affinity were off by a mean 38% (0.51 eV, against a mark of 25%), and 11 of 12 measured signs were right. The largest error was 87% (2.6 eV), for O on diamond, where the search found a rebuilt layer that the real surface needn't have. Against nine measured enthalpies of reactions among main-group gases, the bare electronic energies were off by a mean 2% (0.16 eV) in r²SCAN+rVV10, 8% in RPBE, 5% in rev-vdW-DF2 and 2% in HSE06. Against four of tungsten's fluorides, which also lack spin–orbit coupling, r²SCAN+rVV10 overbound by a mean 7% (0.9 eV). Removal energies haven't been checked against measurements, and aren't etch rates. They can jump by several eV between coverages, with how well the hole heals. Of about 1,600 whose remaining atoms another calculation also reached, a fifth were over 10% lower with the rest in its lowest known form. RPBE's removal energies can be far below the others'. In one test each on Si, TiN and HfO₂, relaxing the slabs in RPBE at its own volume raised them by 1, 5 and 19% (up to 0.65 eV), which closed under a fifth of that difference. A second search, twice as hard and from another seed, ended over 0.05 eV a cell above or below the first in 3 of 78 plain overlayers, and in 33 of 76 rebuilt layers. Those 33 differed by a median 3% of the mean reaction energy (0.04 eV), and four by over 10%. On the same structures and one k-point, VASP differed from our DFT code by a mean 0.7% in both 173 reaction energies (0.01 eV) and 100 removal energies (0.03 eV). ", "lowest_structure_in_r²SCAN+rVV10": "The added atoms lie on the surface, and break none of its back bonds.", "reaction_energies_eV (negative is downhill)": [{"reaction": "1/2 H₂(g) → H(surface)", "mean_from_the_starting_surface": {"r²SCAN+rVV10": 0.07, "RPBE": 0.33, "rev-vdW-DF2": 0.17}, "methods_on_its_sign": "they agree", "mean_from_3_to_4_in_the_cell": {"r²SCAN+rVV10": 0.05, "RPBE": 0.32, "rev-vdW-DF2": 0.15}}, {"reaction": "H(g) → H(surface)", "mean_from_the_starting_surface": {"r²SCAN+rVV10": -2.27, "RPBE": -1.96, "rev-vdW-DF2": -2.26}, "methods_on_its_sign": "they agree"}], "taking_off_an_atom": {"about": "The energy to take one atom of the surface into the gas, alone or with ligands from within 5 Å. PET-MAD-S ranked up to 12 unlike atoms that have enough within that reach, mostly with only their own and the nearest others, and DFT relaxed what the easiest of those left behind. That had no further search, so each value is an upper bound on its reaction's energy in this cell. A lone atom was taken from a modified site. Bonds and moves are net changes, since a like atom can drop into the hole. Only these products were tried.", "from_this_surface": [{"leaves_as": "Ag(g)", "its_unpaired_electrons_in_r²SCAN+rVV10": 1, "energy_eV": {"r²SCAN+rVV10": 3.96, "RPBE": 2.46, "rev-vdW-DF2": 3.44}, "methods_on_the_sign": "they agree", "bonds_cut": {"Ag–Ag": 9, "Ag–H": 1}, "atoms_tried": 2, "largest_move_of_the_rest_Å": 0.33}, {"leaves_as": "AgH(g)", "its_unpaired_electrons_in_r²SCAN+rVV10": 0, "energy_eV": {"r²SCAN+rVV10": 3.5, "RPBE": 1.93, "rev-vdW-DF2": 2.93}, "methods_on_the_sign": "they agree", "bonds_cut": {"Ag–Ag": 9, "Ag–H": 3}, "its_ligands": "It had none of its 1 ligand, and took 1 from other atoms.", "atoms_tried": 3, "largest_move_of_the_rest_Å": 0.09}], "from_the_starting_surface": [{"leaves_as": "Ag(g)", "its_unpaired_electrons_in_r²SCAN+rVV10": 1, "energy_eV": {"r²SCAN+rVV10": 3.88, "RPBE": 2.57, "rev-vdW-DF2": 3.41}, "methods_on_the_sign": "they agree", "bonds_cut": {"Ag–Ag": 9}, "atoms_tried": 1, "largest_move_of_the_rest_Å": 0.06}]}, "the_modified_layer": {"about": "All in r²SCAN+rVV10, as means over each group. For the surface's own atoms, two numbers are the values before and after the modification. Bonds are judged by distance. A back bond joins two of the starting surface's atoms, other than H and terminal groups, and counts as broken once it's 25% longer or another atom has gone into it. ICOHP (more negative for a stronger covalent bond, and not a bond energy) and the bond order ICOBI come from our DFT code's own, still provisional projection, and compare only between bonds of the same elements. Bader's charges are left out where their basins are in doubt. Löwdin's depend on the projection, and show only trends.", "added_atoms": [{"atoms": "3 H, bonded to 3 Ag, in an fcc hollow", "height_over_those_Å": 0.9, "Bader_charge_e": -0.23, "Löwdin_charge_e": -0.36, "H–Ag": {"length_Å": 1.905, "ICOHP_eV": -1.22, "ICOBI": 0.18}}, {"atoms": "1 H, bonded to 3 Ag, in an hcp hollow", "height_over_those_Å": 0.95, "Bader_charge_e": -0.23, "Löwdin_charge_e": -0.37, "H–Ag": {"length_Å": 1.91, "ICOHP_eV": -1.2, "ICOBI": 0.18}}], "lowest_and_highest_added_atom_over_the_starting_top_Å": [0.95, 1.05], "mean_distance_to_the_nearest_like_added_atom_Å": {"H": 3.36}, "the_surface's_atoms": [{"atoms": "6 Ag, bonded to 1 H of the added atoms", "rise_Å": 0.03, "Bader_charge_e": [-0.02, 0.06], "change_of_Löwdin_charge_e": 0.16, "back_bonds_an_atom": {"before": 9.0, "kept": 9.0}, "kept_back_bonds": {"to": "Ag", "length_Å": [2.881, 2.887], "ICOHP_eV": [-0.62, -0.59], "ICOBI": [0.099, 0.094]}}, {"atoms": "3 Ag, bonded to 2 H of the added atoms", "rise_Å": 0.1, "Bader_charge_e": [-0.02, 0.15], "change_of_Löwdin_charge_e": 0.3, "back_bonds_an_atom": {"before": 9.0, "kept": 9.0}, "kept_back_bonds": {"to": "Ag", "length_Å": [2.881, 2.914], "ICOHP_eV": [-0.62, -0.51], "ICOBI": [0.099, 0.078]}}], "broken_back_bonds_in_the_cell": 0}, "levels_eV": {"work_function_before_and_after": {"r²SCAN+rVV10": [4.5, 4.65], "RPBE": [4.26, 4.42], "rev-vdW-DF2": [4.74, 4.86]}, "its_change": {"r²SCAN+rVV10": 0.14, "RPBE": 0.16, "rev-vdW-DF2": 0.12}}, "other_structures": {"others_that_r²SCAN+rVV10_relaxed_to_within_0.01_to_0.2_eV_a_cell": 9, "some_with_other_sites_or_bonds (which needn't be the next lowest)": [{"r²SCAN+rVV10_energy_above_this_one_eV_a_cell": 0.04, "added_atoms": "4 H bonded to 3 Ag. Broken bonds of the surface's own: 12. New ones: 12."}, {"r²SCAN+rVV10_energy_above_this_one_eV_a_cell": 0.09, "added_atoms": "4 H bonded to 3 Ag, in an fcc hollow. Broken bonds of the surface's own: 0."}]}, "structure": {"about": "Relaxed in r²SCAN+rVV10, in Cartesian Å, and without its 36 deepest atoms.", "cell": [[9.985, 0.0, 0.0], [-4.993, 8.648, 0.0], [0.0, 0.0, 29.0]], "added": ["H 3.32 2.87 12.44", "H 5.00 5.77 12.35", "H -0.03 2.87 12.35", "H 0.00 8.61 12.35"], "others": ["Ag 4.15 4.31 11.50", "Ag 1.66 2.87 11.49", "Ag 4.15 1.43 11.49", "Ag 9.15 1.41 11.42", "Ag -0.86 7.18 11.42", "Ag 6.66 5.74 11.42", "Ag 4.13 7.20 11.42", "Ag 1.67 8.64 11.42", "Ag -0.84 4.33 11.42", "Ag -3.35 8.61 11.34", "Ag 1.64 5.77 11.34", "Ag 6.67 2.87 11.34", "Ag -1.67 5.75 9.09", "Ag 3.32 8.63 9.09", "Ag 3.32 2.87 9.07", "Ag 3.32 5.74 9.03", "Ag 5.80 4.30 9.03", "Ag 0.84 1.44 9.03", "Ag 3.32 0.00 9.03", "Ag 5.80 1.43 9.03", "Ag 0.84 4.30 9.03", "Ag 5.82 7.19 9.01", "Ag 0.83 7.19 9.01", "Ag 8.31 2.87 9.01"]}, "run_times": ["r²SCAN+rVV10 relaxation of the starting surface in our DFT code, with other functionals' single points (60 atoms): 1,035 s on 16 vCPUs (AMD EPYC).", "r²SCAN+rVV10 relaxations of a gas in our DFT code, with other functionals' single points, 4 runs (1 to 2 atoms): 29 to 164 s each on 8 vCPUs (AMD EPYC).", "r²SCAN+rVV10 relaxations with the treatment undone, in our DFT code (60 atoms): 52 s on 32 vCPUs (AMD EPYC).", "r²SCAN+rVV10 relaxations of the surfaces that products leave behind, in our DFT code, with other functionals' single points, 2 runs (59 to 63 atoms): 558 to 3,585 s each on 32 vCPUs (AMD EPYC, Intel Xeon Platinum 8488C).", "basin hopping on the learned potentials PET-MAD-XS and PET-MAD-S (1.6), 2 runs (64 atoms): 667 to 840 s each on 16 vCPUs (AMD EPYC).", "r²SCAN+rVV10 relaxations of a coverage's candidates in our DFT code, with other functionals' single points, 2 runs (64 atoms): 1,461 to 2,007 s each on 32 vCPUs (AMD EPYC, AMD EPYC 9755).", "relaxations with a learned potential, and not DFT, 2 runs (64 atoms): 1 to 2 s each on one shared H100."]}